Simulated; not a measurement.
{"formula": "LiAl", "space_group": "Fd-3m", "property": "Bader charges", "method": {"name": "r²SCAN, with Bader's analysis of the density", "program": "our DFT code", "known_error": "In our tests on over 100 crystals, our DFT code's and VASP's mean charges of an element differed by 0.01 e in the median, and by about 0.3 e at most, in perchlorates, where our DFT code's match a calculation with all the electrons."}, "notes": ["A Bader charge is not an oxidation state: in a salt it's usually smaller, and in an alloy it also counts how the atoms share the space.", "Our own script averages the atoms' charges, and gives any maximum of the density on a bond between two like atoms of a non-metal or metalloid to those atoms.", "Electrons between the atoms, as in an electride, count as an atom's unless the density has a maximum there."], "structure": {"origin_choice": 2, "cell": {"a": 6.343}, "sites": [["Li", "8a", 0.125, 0.125, 0.125], ["Al", "8b", 0.375, 0.375, 0.375]], "relaxed_in": "r²SCAN", "starting_structure": "a calculated one from the Materials Project"}, "values": {"mean_charges_e": {"Li": 0.85, "Al": -0.85}, "mean_basin_volumes_Å3": {"Li": 3.7, "Al": 28.2}}, "ground_state": {"method": "r²SCAN", "program": "our DFT code", "energy_above_hull_meV_per_atom": 0, "magnetic_order": "none"}, "run_times": {"this_property": ["Our DFT code, r²SCAN single point with Bader charges (4 atoms, 15×15×15 k-mesh): 4 s on 4 vCPUs (AMD EPYC)."]}}